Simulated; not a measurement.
{"formula": "Sr8Pd2P", "space_group": "C2/m", "property": "orbital make-up of the electronic states", "method": {"name": "r²SCAN+rVV10, with Löwdin's projections of the states", "program": "our DFT code", "known_error": "In our tests on 61 crystals, our DFT code and VASP agreed within 0.05 eV on a centre and 1 point on a share nine times in ten, but another choice of orbitals often changes a share by 10 to 60% of itself, and typically moves a centre by 0.1 eV, or by 0.3 for an early metal's d and 0.7 for a metal's p."}, "notes": ["Our DFT code projects the states on free atoms' orbitals, made orthogonal by Löwdin's method, and our own script averages over energy, so counts and shares are approximate.", "A shell's centre is the mean energy of the middle 80% of its filled states, over all its element's atoms, and its marks are the means around their 10% and 90% points. Its count includes its share of the bonds, so a formally empty shell has one too.", "Energies are from the Fermi level, and states are counted down to −12 eV, or −17 for P 3p. A shell may have gaps between its marks, so its centre is a mean and needn't be a level. Weight in a distant band can pull a mark far out, and the centre too.", "Densities of states are of both spins, and are converged to about 5%, except beside narrow peaks and in dips. Those at the Fermi level are averaged over about 0.1 eV, so beside a steep edge they take in its tail.", "The rest of the states lies in shells that aren't named, such as most elements' outer s, or in no orbital, as between the atoms. Most metals' empty p shells aren't projected on, so their neighbours' counts and shares take in part of that weight.", "The empty d shell of Sr is projected on for the shares, and not for the counts.", "The d shell of Sr is wide enough to take in part of the neighbours' states, so its weight at the Fermi level can be too high."], "values": {"filled_shells": {"Pd 4d": {"electrons_per_atom": 9.7, "centre_eV": -2.88, "lower_mark_eV": -3.0, "upper_mark_eV": -2.7}, "P 3p": {"electrons_per_atom": 5.0, "centre_eV": -2.3, "lower_mark_eV": -3.1, "upper_mark_eV": -1.1}}, "states_at_the_fermi_level_per_eV_per_atom": 0.74, "mean_states_per_eV_per_atom_in_ranges_from_the_fermi_level": {"−1.5 to 0 eV": 0.5, "−0.3 to 0 eV": 0.64, "0 to 0.3 eV": 0.86, "0 to 1.5 eV": 1.0}, "shares_at_the_fermi_level_percent": {"Sr 4d": 70, "P 3p": 3, "Pd 4d": 1, "the rest": 26}, "states_at_the_fermi_level_per_eV_per_atom_of_its_element": {"Sr 4d": 0.71, "Pd 4d": 0.06, "P 3p": 0.24}}, "structure": {"cell": {"a": 12.996, "b": 9.637, "c": 7.409, "beta": 101.17}, "sites": [["Sr", "4i", 0.1719, 0, 0.3168], ["Sr", "4i", 0.4275, 0, 0.7321], ["Sr", "8j", 0.1313, 0.1921, 0.8176], ["Pd", "4i", 0.3278, 0, 0.0594], ["P", "2a", 0, 0, 0]], "relaxed_in": "r²SCAN+rVV10", "starting_structure": "a calculated one from the Alexandria database"}, "ground_state": {"method": "r²SCAN+rVV10", "program": "our DFT code", "energy_above_hull_meV_per_atom": 116, "magnetic_order": "none"}, "notes_on_the_results": {"notes": ["Within 1.5 eV of the Fermi level the density of states, per eV and atom and averaged over about 0.1 eV, is highest (1.22) at +0.80 eV. Within 1.5 eV of the Fermi level it is lowest (0.30) at the lower end of that range."]}, "run_times": {"this_property": ["Our DFT code, r²SCAN+rVV10 single point with density of states, 2 runs (11 atoms, 5×5×5 k-mesh, 9×9×9 k-mesh for the density of states): 56 to 86 s each on 16 vCPUs (Intel Xeon).", "Of these, the runs added for the analysis of the shells (methods run: r²SCAN+rVV10) used 15 vCPU-minutes.", "Of these, the runs added for the analysis of the Fermi level (methods run: r²SCAN+rVV10) used 23 vCPU-minutes.", "A calculation may also rest on runs that weren't added for it."]}}